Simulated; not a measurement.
{"formula": "Nd(IO3)3", "space_group": "P2_1/c", "property": "point defect", "of": {"defect": "Hf on Nd's site"}, "method": {"name": "r²SCAN supercell at one k-point, searched from several starting structures in PBEsol, relaxed in VASP, given its energies by single points in our DFT code, corrected for its size, and set against HSE06's band edges", "program": "VASP 6.6.1 for the supercells' structures, with our DFT code for their energies, our DFT code for the band edges and the permittivity, and pydefect 0.10.1 for the correction", "known_error": "Twenty donors' levels were 0.15 eV from measured ones on average, but the seven deeper than 0.1 eV were 0.4 off and the worst 1.4; formation energies were 0.5 eV off for Schottky and Frenkel pairs, nearly all in halides, and a like calculation of neutral oxygen vacancies was 0.8 eV off. All those tests but the oxygen vacancies' had VASP's energies for the supercells, and not our DFT code's. The cells weren't relaxed again in our DFT code, which would usually change the energies only slightly. A capture's relaxation and emission peak are more sensitive to that."}, "notes": ["Charges from +1 to −1 were calculated, in a supercell of 104 atoms whose images lie 10.7 Å apart. There, at one mean-value k-point, away from Γ, VASP relaxed eleven defect structures with PBEsol, and then, with r²SCAN, the best at each charge that the defect held. A relaxation stops, often at its first step in the second functional, once it is predicted to gain under 4 meV more in the first or 8 meV in the second, and that gain is counted. One that runs out of steps may have up to 50 meV left. The size correction (after Kumagai and Oba) uses a static permittivity of 8.8 to 15.2 by axis.", "Where Hf has a partly filled d or f shell, its levels are less sure, since r²SCAN misplaces such a shell.", "Each charge's spin was chosen at a k-point that splits degenerate levels, and in PBEsol unless another came close there, so a higher one may be the true one. Only the nearest neighbours are listed, so longer bonds may be left out. HSE06 often makes so wide a gap too narrow, by a few tenths of an eV or, in the widest, by over 2 eV, so levels may lie further from one edge or both than is given, and one just inside the true gap may be missed. The edges' error also passes into the formation energies of charged states, and of those with a shallow or localised carrier.", "Spin–orbit coupling is left out, though it is strong in the 5d shell of Hf, so any level or spin that involves that shell is less sure.", "The remaining notes are on the crystal's structure and ground state.", "Nd is calculated as trivalent, with its 4f electrons held in the core, so their moment and levels are left out. Its PAW file is pslibrary's, regenerated with an added f projector that was set by agreement with VASP.", "The gap in r²SCAN is usually too narrow, but the 4f levels that are left out, above all Pr's and Tb's, can really lie inside a wide gap, and make the real one narrower still.", "The ground state's values with spin–orbit coupling are our DFT code's without it, plus the changes that VASP finds in r²SCAN, since our DFT code can't add it with our PAW files that hold 4f electrons in the core."], "caution": "Some of these results are doubtful; see the notes after them.", "values": {"host_band_gap_eV": 4.91, "stable_charges": [1, -1], "transition_levels": [{"charges": "+1/-1", "above_valence_band_eV": 3.12, "below_conduction_band_eV": 1.78}], "formation_energy_with_fermi_level_at_valence_band_top_eV": {"+1": -0.3, "0": 3.25, "-1": 5.94}, "formation_energy_with_fermi_level_in_mid_gap_eV": 2.15, "growth_for_these_energies": {"chemical_potentials_from_elements_at_0_K_eV": {"Hf": -11.23, "Nd": -9.66}, "in_equilibrium_with": ["I₂ gas at 1000 K and 1 bar", "solid Nd₃IO₈ (structure by analogy)", "solid HfO₂ from the Materials Project"]}, "capture_of_a_carrier": {"charge_before": -1, "captures": "hole", "zero_phonon_line_eV": 2.68, "relaxation_energy_eV": 1.14, "mean_phonon_energy_meV": 40, "huang_rhys_factor": 28.3, "classical_barrier_to_nonradiative_capture_eV": 0.53, "emission_peak_if_radiative_eV": 1.55, "emission_width_at_300_K_eV": 0.62}}, "structure": {"cell": {"a": 8.866, "b": 5.947, "c": 16.839, "beta": 114.56}, "sites": [["Nd", "4e", 0.1396, 0.2313, 0.0996], ["I", "4e", 0.0703, 0.1863, 0.3507], ["I", "4e", 0.3591, 0.6393, 0.5225], ["I", "4e", 0.4168, 0.5916, 0.801], ["O", "4e", 0.0609, 0.0528, 0.703], ["O", "4e", 0.0931, 0.0894, 0.458], ["O", "4e", 0.0952, 0.609, 0.67], ["O", "4e", 0.1349, 0.5975, 0.4911], ["O", "4e", 0.3338, 0.5892, 0.8829], ["O", "4e", 0.3428, 0.1834, 0.2548], ["O", "4e", 0.3595, 0.0859, 0.9471], ["O", "4e", 0.3702, 0.5003, 0.1329], ["O", "4e", 0.4028, 0.0304, 0.1194]], "relaxed_in": "r²SCAN", "starting_structure": "a calculated one from the Materials Project"}, "ground_state": {"method": "r²SCAN", "program": "our DFT code", "energy_above_hull_meV_per_atom": 0, "magnetic_order_without_4f_moments": "none"}, "notes_on_the_results": {"notes": ["Aligned by the mean electrostatic potential, HSE06's valence-band top lies 0.66 eV below r²SCAN's, and its conduction-band bottom 0.35 eV above r²SCAN's, whose gap is 3.90 eV with the supercell's settings. These values leave out spin–orbit coupling, which narrows the ground state's gap by 0.09 eV. The 4f electrons of Nd are held in the core, so any band edge, level or trapping that they would bring is left out. Unless it is said below, a deep level stays put while those edges move, so its depth changes by that edge's shift.", "The formation energies and levels are from single points in our DFT code with r²SCAN, at the same k-point, on the structures that VASP relaxed: the perfect cell's and the defect's at charges of +1, 0 and −1. The elements' energies are our DFT code's too, as the chemical potentials are. The structures, the spins, the orbitals that decide which states count and the relaxation that follows a capture are VASP's. So are r²SCAN's own gap and band edges above, and the energy by which the perfect crystal traps a carrier, which therefore compares only roughly with the energies here. Our DFT code holds the 4f electrons of Nd in the core too, with an f projector that was set by agreement with VASP.", "The level (+1/−1) takes more than one electron at once (negative U), and there the charge 0 lies 0.44 eV higher.", "At a charge of +1, it has 8 O at 2.14 to 2.33 Å, where Nd had 9 O at 2.41 to 2.84 Å (of which 1 O is now 3.61 Å away), and lies 0.4 Å off the site. At a charge of −1, it has 8 O at 2.06 to 2.37 Å, where Nd had 9 O at 2.41 to 2.84 Å (of which 1 O is now 3.65 Å away), and 2 O atoms have moved 0.9 Å off their sites.", "By these energies the crystal can't form from I₂ and O₂ at 1000 K and 1 bar (−1.06 eV for I and −1.10 eV for O), so the growth that needs the least of those gases is taken, whether or not it is the best. The competing phases have Nd only as trivalent, so a real phase with another valence could raise the defect's least cost.", "At a charge of −1 the defect can capture a hole from the valence-band top, which frees 2.68 eV. The atoms then move, by 5.9 amu^½ Å in mass-weighted distance, and give 1.14 eV to phonons, so the emission peaks at 1.55 eV. Of that relaxation, 0.23 eV is the correction for the cell's size, mostly for the ions' polarisation beyond it. The motion and its forces are only those within the cell. By the forces that set off that motion, the phonons' mean energy is 40 meV, and so the Huang–Rhys factor is 28. That makes the band 0.50 eV wide at half its height in the cold, and 0.62 eV at 300 K. The two states' parabolas cross 0.53 eV up, which is the classical barrier to capture without light. Any error in HSE06's gap passes into these energies. This capture is at the level (0/−1), 2.68 eV above the valence-band top and 2.22 eV below the conduction-band bottom. That isn't among the levels above, since the state at a charge of 0 misses being stable by 0.44 eV where it comes nearest. In that state, with one unpaired electron and 79% of the atoms' spin on one I and one O, it has 8 O at 2.12 to 2.31 Å, where Nd had 9 O at 2.41 to 2.84 Å (of which 1 O is now 3.64 Å away), and lies 0.3 Å off the site, and 3 O atoms have moved 0.6 to 0.7 Å off their sites. Stiff modes rule the phonons' mean energy, so the Huang–Rhys factor is a lower bound. This isn't the light of a transition within Hf's own d or f shells, which wasn't calculated. The hole is taken from its band's edge, though by this method it first traps itself in this crystal, by 0.54 eV, which would lower the zero-phonon line by as much. In our tests in GaN, this method's emission peaks were 0.15 to 0.9 eV too low.", "With the Fermi level less than 0.30 eV above the valence-band top its energy is below zero, so it would form until it had pushed the Fermi level back."]}, "run_times": {"this_property": ["Our DFT code, r²SCAN single point (52 atoms, 12 k-points): 10 s on 16 vCPUs (AMD EPYC).", "Our DFT code, HSE06 single point with band energies (52 atoms, 8 k-points, bands at 2 k-points): 5.0 min on 32 vCPUs (Intel Xeon).", "Our DFT code, r²SCAN single point with band energies (52 atoms, 30 k-points, bands at 4 k-points): 18 s on 16 vCPUs (Intel Xeon).", "Our DFT code, r²SCAN DFPT Γ-point phonons, permittivity and Born charges with their ground state (52 atoms, 12 k-points, 48-point k-mesh for the field's response in a reduced basis): 86 min on 16 vCPUs (AMD EPYC).", "pydefect, finite-size charge corrections, 11 runs: 2 to 4 s each on 4 vCPUs, summing to 33 s.", "Our DFT code, r²SCAN single point, 4 runs (104 atoms, 1 k-point): from 27 s (charged cell) to 73 s (spin-polarised) on 16 vCPUs (Intel Xeon), summing to 3.7 min.", "Its runs, timed or not, include those on the perfect crystal, and any on an element, but not those behind its hull of competing phases."]}}